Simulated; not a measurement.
{"formula": "Ba2Au5Ga2", "space_group": "P4/mmm", "property": "orbital make-up of the electronic states", "method": {"name": "r²SCAN, with Löwdin's projections of the states", "program": "our DFT code", "known_error": "In our tests on 61 crystals, our DFT code and VASP agreed within 0.05 eV on a centre and 1 point on a share nine times in ten, but another choice of orbitals often changes a share by 10 to 60% of itself, and typically moves a centre by 0.1 eV, or by 0.3 for an early metal's d and 0.7 for a metal's p."}, "notes": ["Our DFT code projects the states on free atoms' orbitals, made orthogonal by Löwdin's method, and our own script averages over energy, so counts and shares are approximate.", "A shell's centre is the mean energy of the middle 80% of its filled states, over all its element's atoms, and its marks are the means around their 10% and 90% points. Its count includes its share of the bonds, so a formally empty shell has one too.", "Energies are from the Fermi level, and states are counted down to −12 eV, or −17 for Ba 5p, Ga 4s and Ga 4p. A shell may have gaps between its marks, so its centre is a mean and needn't be a level. Weight in a distant band can pull a mark far out, and the centre too.", "Densities of states are of both spins, and are converged to about 5%, except beside narrow peaks and in dips. Those at the Fermi level are averaged over about 0.1 eV, so beside a steep edge they take in its tail.", "The rest of the states lies in shells that aren't named, such as most elements' outer s, or in no orbital, as between the atoms. Most metals' empty p shells aren't projected on, so their neighbours' counts and shares take in part of that weight.", "The empty d shell of Ba is projected on for the shares, and not for the counts.", "The d shell of Ba is wide enough to take in part of the neighbours' states, so its weight at the Fermi level can be too high.", "These states are calculated without spin–orbit coupling, which would split Au 5d and Ba 5p."], "structure": {"cell": {"a": 4.978, "c": 8.89}, "sites": [["Ba", "1a", 0, 0, 0], ["Ba", "1b", 0, 0, 0.5], ["Au", "1c", 0.5, 0.5, 0], ["Au", "4i", 0, 0.5, 0.2462], ["Ga", "2h", 0.5, 0.5, 0.3215]], "relaxed_in": "r²SCAN", "starting_structure": "a calculated one from the Alexandria database"}, "values": {"filled_shells": {"Ba 5p": {"electrons_per_atom": 6.0, "centre_eV": -13.9, "lower_mark_eV": -14.1, "upper_mark_eV": -13.2}, "Au 5d": {"electrons_per_atom": 9.7, "centre_eV": -4.58, "lower_mark_eV": -5.4, "upper_mark_eV": -3.6}, "Ga 4s": {"electrons_per_atom": 1.4, "centre_eV": -6.56, "lower_mark_eV": -8.7, "upper_mark_eV": -1.3}, "Ga 4p": {"electrons_per_atom": 2.6, "centre_eV": -3.11, "lower_mark_eV": -6.3, "upper_mark_eV": -0.5}}, "states_at_the_fermi_level_per_eV_per_atom": 0.33, "mean_states_per_eV_per_atom_in_ranges_from_the_fermi_level": {"−1.5 to 0 eV": 0.28, "−0.3 to 0 eV": 0.33, "0 to 0.3 eV": 0.32, "0 to 1.5 eV": 0.43}, "shares_at_the_fermi_level_percent": {"Ga 4p": 31, "Ba 5d": 28, "Au 5d": 10, "Ga 4s": 6, "the rest": 25}, "states_at_the_fermi_level_per_eV_per_atom_of_its_element": {"Ba 5d": 0.42, "Au 5d": 0.057, "Ga 4s": 0.087, "Ga 4p": 0.46}}, "ground_state": {"method": "r²SCAN", "program": "our DFT code", "energy_above_hull_meV_per_atom": 108, "magnetic_order": "none"}, "notes_on_the_results": {"notes": ["Within 1.5 eV of the Fermi level the density of states, per eV and atom and averaged over about 0.1 eV, is highest (0.71) at the upper end of that range. Within 1.5 eV of the Fermi level it is lowest (0.23) at −1.05 eV."]}, "run_times": {"this_property": ["Our DFT code, r²SCAN single point with density of states, 2 runs (9 atoms, 196 k-points, 1,352-point k-mesh for the density of states): 15 to 20 s each on 16 vCPUs.", "Of these, the runs added for the analysis of the shells (methods run: r²SCAN) used 5.3 vCPU-minutes.", "Of these, the runs added for the analysis of the Fermi level (methods run: r²SCAN) used 4.0 vCPU-minutes.", "A calculation may also rest on runs that weren't added for it."]}}